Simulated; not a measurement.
{"formula": "Zr3Cu4Ge4", "space_group": "Immm", "property": "Bader charges", "method": {"name": "r²SCAN, with Bader's analysis of the density", "program": "our DFT code", "known_error": "In our tests on over 100 crystals, our DFT code's and VASP's mean charges of an element differed by 0.01 e in the median, and by about 0.3 e at most, in perchlorates, where our DFT code's match a calculation with all the electrons."}, "notes": ["Sites are numbered by element in the order of the structure's list, and are given only where an element's atoms differ by 0.05 e or more.", "A Bader charge is not an oxidation state: in a salt it's usually smaller, and in an alloy it also counts how the atoms share the space.", "Our own script averages the atoms' charges, and gives any maximum of the density on a bond between two like atoms of a non-metal or metalloid to those atoms.", "Electrons between the atoms, as in an electride, count as an atom's unless the density has a maximum there."], "structure": {"cell": {"a": 3.995, "b": 6.507, "c": 13.293}, "sites": [["Zr", "2a", 0, 0, 0], ["Zr", "4j", 0.5, 0, 0.3753], ["Cu", "8l", 0, 0.308, 0.3293], ["Ge", "4h", 0, 0.1989, 0.5], ["Ge", "4i", 0, 0, 0.2161]], "relaxed_in": "r²SCAN", "starting_structure": "a calculated one, made by putting other elements into a structure from the Materials Project or the Crystallography Open Database and relaxing it with the learned potential PET-OMat"}, "values": {"mean_charges_e": {"Zr": 1.52, "Cu": -0.26, "Ge": -0.88}, "charges_of_unlike_sites_e": {"Ge1": -1.11, "Ge2": -0.66}, "mean_basin_volumes_Å3": {"Zr": 14.7, "Cu": 13.3, "Ge": 18.9}}, "ground_state": {"method": "r²SCAN", "program": "our DFT code", "energy_above_hull_meV_per_atom": 16, "magnetic_order": "none"}, "run_times": {"this_property": ["Our DFT code, r²SCAN single point with Bader charges (11 atoms, 540 k-points): 44 s on 4 vCPUs (AMD EPYC)."]}}